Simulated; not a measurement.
{"formula": "Bi6ScNb3O18", "space_group": "P1", "property": "band gap under pressure", "method": {"name": "r²SCAN, from cells of slightly less and more volume with the shape and atoms relaxed, at 0 K", "program": "dft", "known_error": "In our tests of r²SCAN on nine mostly stiff crystals without moments, the gap's dE/d ln V was on average 1.0 eV from the measured one and its dE/dP 7 meV per GPa, though a soft crystal's error per GPa can be many times that."}, "notes": ["The slopes leave out spin–orbit coupling, which can change them."], "structure": {"cell": {"a": 5.476, "b": 5.544, "c": 13.185, "alpha": 90.17, "beta": 101.79, "gamma": 90.32}, "sites": [["Bi", "1a", 0, 0, 0], ["Bi", "1a", 0.0317, 0.5111, 0.1928], ["Bi", "1a", 0.2593, 0.5137, 0.608], ["Bi", "1a", 0.436, 0.4673, 0.9967], ["Bi", "1a", 0.5877, 0.9864, 0.1987], ["Bi", "1a", 0.7403, 0.013, 0.6084], ["Sc", "1a", 0.3303, 0.0721, 0.7713], ["Nb", "1a", 0.1632, 0.0605, 0.4245], ["Nb", "1a", 0.6621, 0.5616, 0.4254], ["Nb", "1a", 0.8391, 0.5747, 0.7738], ["O", "1a", 0.0181, 0.0687, 0.2858], ["O", "1a", 0.0147, 0.3102, 0.7222], ["O", "1a", 0.0867, 0.7913, 0.7222], ["O", "1a", 0.2358, 0.2785, 0.099], ["O", "1a", 0.2644, 0.7705, 0.0996], ["O", "1a", 0.3254, 0.1157, 0.5934], ["O", "1a", 0.3349, 0.1011, 0.9215], ["O", "1a", 0.3681, 0.3761, 0.4198], ["O", "1a", 0.4535, 0.8793, 0.4226], ["O", "1a", 0.5232, 0.406, 0.7612], ["O", "1a", 0.6506, 0.8886, 0.7609], ["O", "1a", 0.6597, 0.6135, 0.5897], ["O", "1a", 0.6631, 0.5993, 0.2859], ["O", "1a", 0.7423, 0.2771, 0.1003], ["O", "1a", 0.7749, 0.7751, 0.1024], ["O", "1a", 0.9036, 0.3138, 0.4636], ["O", "1a", 0.9621, 0.8127, 0.4681], ["O", "1a", 0.9676, 0.5705, 0.9127]], "relaxed_in": "r²SCAN", "starting_structure": "a guess, made by putting other elements into another crystal's structure, and relaxing or resizing it with learned potentials"}, "values": {"gap_slope_with_pressure_meV_per_GPa": -58.2, "gap_slope_with_log_volume_eV": 3.96, "least_direct_gap_slope_with_log_volume_eV": 3.29, "hydrostatic_bulk_modulus_GPa": 68.1}, "ground_state": {"method": "r²SCAN", "program": "dft", "energy_above_hull_meV_per_atom": 0, "band_gap_eV": 2.99, "band_gap_with_spin_orbit_eV": 2.92, "magnetic_order": "none"}, "notes_on_the_results": {"notes": ["With 2% less and more volume (steps of 0.02 in ln V), and the shape and atoms relaxed, the pressure changes by +1.46 and −1.27 GPa, which is a bulk modulus of 68.1 GPa. Each 1% of volume changes a by 0.24%, b by 0.36% and c by 0.39%, and the angles too.", "The r²SCAN gap changes by −77 meV when squeezed and by +82 meV when stretched, so dE/d ln V is 3.96 eV and dE/dP is −58.2 meV per GPa.", "The least direct gap changes by −62 meV when squeezed and by +70 meV when stretched, so its dE/d ln V is 3.29 eV and its dE/dP is −48.4 meV per GPa.", "The remaining notes are on the crystal's structure and ground state.", "Without spin–orbit coupling, a wide gap in r²SCAN of an oxide of Bi is typically within about 10% of the measured edge of absorption."]}, "run_times": {"this_property": ["r²SCAN relaxation in a fixed cell, 9 runs (28 atoms, 112 k-points): from 1.7 min (6 steps) to 5.1 min (9 steps) on 16 vCPUs, summing to 26 min.", "r²SCAN single point with band energies, 3 runs (28 atoms, bands at 58 k-points): from 23 s (30 k-points) to 35 s (24 k-points) on 16 vCPUs, summing to 81 s.", "Together these used 7.4 vCPU-hours."]}}